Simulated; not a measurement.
{"formula": "Ba4FeTaO8", "space_group": "Cmmm", "property": "infrared spectrum", "method": {"name": "r²SCAN+U (U = 2.5 eV on Fe), from the harmonic vibrations at Γ and the Born charges, with those charges from Berry phases, and with the electronic permittivity in HSE06", "program": "dft", "known_error": "In our tests of r²SCAN on 200 measured infrared and Raman lines of 41 crystals, half of the frequencies were within 1.6% and nine in ten within 7%, soft ones worst, but no intensity was compared with a measurement; none of those tests was on a magnet."}, "notes": ["In our tests HSE06's electronic permittivity was 5% below the measured one in MnO, and 7 to 25% below PBEsol+U's in four oxides.", "By symmetry, the optical modes are 6Ag + 5B1g + 2B2g + 5B3g, seen in Raman spectra alone; 7B1u + 6B2u + 7B3u, seen in infrared spectra alone; and Au, seen in neither.", "Only a few kinds of bond are examined in naming a mode's motion, so it may also stretch others.", "The magnetic order has less symmetry than the atoms, and the modes are averaged over its domains, so any splitting that it causes is left out.", "The lines are at their harmonic, transverse frequencies. Stability away from Γ wasn't calculated. Intensities are areas, averaged over directions and for a mole of the formula as it's written. A relative one has the largest as 100, and is null where symmetry forbids the line. Brackets give the direction of the field that is absorbed. Only the main shares of the kinetic energy are given.", "The values leave out spin–orbit coupling.", "The remaining notes are on the crystal's structure and ground state.", "In our tests on oxides, the gap in r²SCAN with a U missed measured ones by 0.5 eV on average, and was about as often too wide as too narrow.", "r²SCAN+U can choose the wrong magnetic order, or give one to a crystal that really has none."], "caution": "Some of these results are doubtful; see the notes after them.", "values": {"infrared_active_lines": 20, "strongest_line_cm-1": 317, "its_intensity_km_per_mol": 3040, "total_intensity_km_per_mol": 14389, "highest_polar_longitudinal_frequency_cm-1": 637, "lines": [{"frequency_cm-1": 86, "symmetry": "B3u (∥ a)", "relative_intensity": 1, "raman_active": false, "kinetic_energy": "Ba 86%"}, {"frequency_cm-1": 86, "symmetry": "B3g", "relative_intensity": null, "raman_active": true, "kinetic_energy": "Ba 97%"}, {"frequency_cm-1": 91, "symmetry": "B1g", "relative_intensity": null, "raman_active": true, "kinetic_energy": "Ba 98%"}, {"frequency_cm-1": 102, "symmetry": "B1u (∥ c)", "relative_intensity": 5, "raman_active": false, "kinetic_energy": "Ba 79%"}, {"frequency_cm-1": 105, "symmetry": "B2u (∥ b)", "relative_intensity": 0, "raman_active": false, "kinetic_energy": "Ba 97%"}, {"frequency_cm-1": 110, "symmetry": "B3g", "relative_intensity": null, "raman_active": true, "kinetic_energy": "Ba 98%"}, {"frequency_cm-1": 115, "symmetry": "B1g", "relative_intensity": null, "raman_active": true, "kinetic_energy": "Ba 87%"}, {"frequency_cm-1": 126, "symmetry": "Ag", "relative_intensity": null, "raman_active": true, "kinetic_energy": "Ba 100%"}, {"frequency_cm-1": 136, "symmetry": "B3u (∥ a)", "relative_intensity": 17, "raman_active": false, "kinetic_energy": "Ba 46%, O 23%, Ta 19%"}, {"frequency_cm-1": 139, "symmetry": "B1u (∥ c)", "relative_intensity": 12, "raman_active": false, "kinetic_energy": "Ba 54%, O 18%, Ta 17%"}, {"frequency_cm-1": 145, "symmetry": "B3g", "relative_intensity": null, "raman_active": true, "kinetic_energy": "O 94%"}, {"frequency_cm-1": 152, "symmetry": "Ag", "relative_intensity": null, "raman_active": true, "kinetic_energy": "Ba 99%"}, {"frequency_cm-1": 153, "symmetry": "B2u (∥ b)", "relative_intensity": 14, "raman_active": false, "kinetic_energy": "Ta 41%, Ba 40%, O 17%"}, {"frequency_cm-1": 173, "symmetry": "B2g", "relative_intensity": null, "raman_active": true, "kinetic_energy": "O 100%"}, {"frequency_cm-1": 184, "symmetry": "B1g", "relative_intensity": null, "raman_active": true, "kinetic_energy": "O 85%, Ba 15%"}, {"frequency_cm-1": 190, "symmetry": "B1u (∥ c)", "relative_intensity": 85, "raman_active": false, "kinetic_energy": "O 66%, Fe 19%, Ta 15%"}, {"frequency_cm-1": 190, "symmetry": "B3u (∥ a)", "relative_intensity": 82, "raman_active": false, "kinetic_energy": "O 66%, Ta 17%, Fe 17%"}, {"frequency_cm-1": 194, "symmetry": "B3u (∥ a)", "relative_intensity": 6, "raman_active": false, "kinetic_energy": "O 56%, Fe 34%"}, {"frequency_cm-1": 205, "symmetry": "B1u (∥ c)", "relative_intensity": 4, "raman_active": false, "kinetic_energy": "O 51%, Fe 39%"}, {"frequency_cm-1": 215, "symmetry": "B2u (∥ b)", "relative_intensity": 8, "raman_active": false, "kinetic_energy": "Fe 56%, Ta 23%, O 18%"}, {"frequency_cm-1": 248, "symmetry": "B3g", "relative_intensity": null, "raman_active": true, "kinetic_energy": "O 100%"}, {"frequency_cm-1": 249, "symmetry": "B1g", "relative_intensity": null, "raman_active": true, "kinetic_energy": "O 100%"}, {"frequency_cm-1": 255, "symmetry": "B3u (∥ a)", "relative_intensity": 24, "raman_active": false, "kinetic_energy": "O 96%"}, {"frequency_cm-1": 257, "symmetry": "B1u (∥ c)", "relative_intensity": 23, "raman_active": false, "kinetic_energy": "O 97%"}, {"frequency_cm-1": 302, "symmetry": "Au", "relative_intensity": null, "raman_active": false, "kinetic_energy": "O 100%"}, {"frequency_cm-1": 315, "symmetry": "B3u (∥ a)", "relative_intensity": 3, "raman_active": false, "kinetic_energy": "O 46%, Fe 26%, Ta 24%"}, {"frequency_cm-1": 317, "symmetry": "B2u (∥ b)", "relative_intensity": 100, "raman_active": false, "kinetic_energy": "O 61%, Fe 33%", "motion": "stretches Fe–O"}, {"frequency_cm-1": 323, "symmetry": "B1u (∥ c)", "relative_intensity": 3, "raman_active": false, "kinetic_energy": "O 52%, Fe 23%, Ta 20%"}, {"frequency_cm-1": 378, "symmetry": "Ag", "relative_intensity": null, "raman_active": true, "kinetic_energy": "O 100%", "motion": "stretches Fe–O"}, {"frequency_cm-1": 390, "symmetry": "B3g", "relative_intensity": null, "raman_active": true, "kinetic_energy": "O 100%"}, {"frequency_cm-1": 391, "symmetry": "B1g", "relative_intensity": null, "raman_active": true, "kinetic_energy": "O 100%"}, {"frequency_cm-1": 398, "symmetry": "B2u (∥ b)", "relative_intensity": 10, "raman_active": false, "kinetic_energy": "O 92%"}, {"frequency_cm-1": 445, "symmetry": "Ag", "relative_intensity": null, "raman_active": true, "kinetic_energy": "O 100%"}, {"frequency_cm-1": 465, "symmetry": "B2u (∥ b)", "relative_intensity": 16, "raman_active": false, "kinetic_energy": "O 99%", "motion": "stretches Ta–O"}, {"frequency_cm-1": 527, "symmetry": "B1u (∥ c)", "relative_intensity": 30, "raman_active": false, "kinetic_energy": "O 97%", "motion": "stretches Ta–O and Fe–O"}, {"frequency_cm-1": 528, "symmetry": "B3u (∥ a)", "relative_intensity": 30, "raman_active": false, "kinetic_energy": "O 97%", "motion": "stretches Ta–O and Fe–O"}, {"frequency_cm-1": 538, "symmetry": "B2g", "relative_intensity": null, "raman_active": true, "kinetic_energy": "O 100%", "motion": "stretches Ta–O and Fe–O"}, {"frequency_cm-1": 553, "symmetry": "Ag", "relative_intensity": null, "raman_active": true, "kinetic_energy": "O 100%", "motion": "stretches Ta–O"}, {"frequency_cm-1": 770, "symmetry": "Ag", "relative_intensity": null, "raman_active": true, "kinetic_energy": "O 100%", "motion": "stretches Ta–O and Fe–O"}]}, "structure": {"cell": {"a": 5.761, "b": 13.352, "c": 5.758}, "sites": [["Ba", "4i", 0, 0.3531, 0], ["Ba", "4j", 0, 0.1445, 0.5], ["Fe", "2a", 0, 0, 0], ["Ta", "2c", 0.5, 0, 0.5], ["O", "4i", 0, 0.1522, 0], ["O", "4j", 0, 0.3489, 0.5], ["O", "8o", 0.2556, 0, 0.2566]], "relaxed_in": "r²SCAN+U (U = 2.5 eV on Fe)", "starting_structure": "a calculated one, made by putting other elements into a structure from the Materials Project or the Crystallography Open Database and relaxing it with the learned potential PET-OMat"}, "ground_state": {"method": "r²SCAN+U", "program": "dft", "energy_above_hull_meV_per_atom": 0, "magnetic_order": "antiferromagnetic"}, "notes_on_the_results": {"notes": ["The second strongest line, at 190 cm⁻¹, is 85% as strong as the strongest, so a small error could make them change places.", "The Born charges, as means over directions and each element's atoms, are 2.72 for Ba, 4.14 for Fe, 6.55 for Ta and −2.70 for O. A line's dipole needn't follow from the mean Born charges, since their principal values run from −4.52 to −1.68 for O."]}, "run_times": {"this_property": ["r²SCAN+U finite-difference Γ-point phonons with their ground state (28 atoms, 36 k-points, spin-polarised): 10 min on 16 vCPUs (AMD EPYC).", "r²SCAN+U single point with Berry-phase polarisation, 27 runs (28 atoms, 60 k-points, spin-polarised): 15 to 51 s each on 16 vCPUs, summing to 16 min.", "HSE06 single point (28 atoms, 12 k-points, spin-polarised): 29 s on 16 vCPUs (AMD EPYC).", "HSE06 DFPT permittivity and Born charges with their ground state (28 atoms, 12 k-points, further k-points of its own for the field's response, spin-polarised): 9.0 min on 32 vCPUs (Intel Xeon).", "Together these used 12 vCPU-hours."]}}